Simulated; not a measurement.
{"formula": "Ca4GeS5", "space_group": "I4", "property": "electronic permittivity and Born charges", "method": {"name": "HSE06 perturbation theory, with the ions held, on the structure from r²SCAN", "program": "dft", "known_error": "In our tests of HSE06 on 19 crystals without moments, the electronic permittivity was typically 2% from the measured one, and at worst 35% too low."}, "notes": ["The indices and the reflectance, at normal incidence, hold well below the gap and above the vibrations, and the polarisability is by Clausius and Mossotti's relation. A single permittivity is a mean over directions, and the single index and the reflectance follow from the mean electronic permittivity. The principal indices are listed lowest first, and the birefringence is their spread.", "Tensors have x along a and y in the plane of a and b, and a Born tensor is that of the atom at its site's listed position, with a row for each direction of the field. An element's sites are numbered in the structure's order.", "The structure's stability wasn't tested in HSE06.", "The remaining notes are on the crystal's structure and ground state.", "The gap in r²SCAN is typically 20 to 30% too narrow, by our tests."], "caution": "Some of these results are doubtful; see the notes after them.", "structure": {"cell": {"a": 8.962, "c": 5.683}, "sites": [["Ca", "8c", 0.1016, 0.3004, 0], ["Ge", "2a", 0, 0, 0.4717], ["S", "2a", 0, 0, 0.0505], ["S", "8c", 0.0996, 0.2984, 0.4984]], "relaxed_in": "r²SCAN", "starting_structure": "a calculated one from the Alexandria database"}, "values": {"electronic_permittivity": 5.47, "refractive_index": 2.34, "principal_refractive_indices": [2.33, 2.342, 2.342], "birefringence": 0.012, "reflectance_below_the_gap": 0.161, "electronic_polarisability_Å3_per_formula_unit": 32.6, "electronic_permittivity_tensor": [[5.48, 0, 0], [0, 5.48, 0], [0, 0, 5.43]], "born_charges_e": [{"site": "Ca", "mean": 2.34, "tensor": [[2.54, 0.04, -0.02], [0.03, 2.14, -0.05], [-0.08, -0.27, 2.34]]}, {"site": "Ge", "mean": 3.29, "tensor": [[3.58, -0.03, 0], [0.03, 3.58, 0], [0, 0, 2.72]]}, {"site": "S1", "mean": -2.42, "tensor": [[-1.93, 0.09, 0], [-0.09, -1.93, 0], [0, 0, -3.4]]}, {"site": "S2", "mean": -2.56, "tensor": [[-2.39, -0.31, -0.02], [-0.27, -3.11, -0.05], [-0.1, -0.21, -2.17]]}]}, "ground_state": {"method": "r²SCAN", "program": "dft", "energy_above_hull_meV_per_atom": 54, "magnetic_order": "none"}, "notes_on_the_results": {"notes": ["Those differ slightly, which adds to the error of any difference between the runs, and can by itself fail a check.", "The field's k-mesh was a little too coarse. So HSE06's response is corrected by two thirds of the change that r²SCAN shows from that mesh to a converged one, since HSE06's electronic permittivity changed by about that share in our tests. Uncorrected, the mean electronic permittivity is 5.39."]}, "run_times": {"this_property": ["HSE06 single point (10 atoms, 3×3×3 k-mesh): 14 s on 16 vCPUs (AMD EPYC).", "HSE06 DFPT permittivity and Born charges with their ground state (10 atoms, 3×3×3 k-mesh): 5.1 min on 16 vCPUs (AMD EPYC).", "r²SCAN DFPT permittivity and Born charges with their ground state (10 atoms, 3×3×3 k-mesh): 78 s on 4 vCPUs (Intel Xeon).", "r²SCAN DFPT permittivity and Born charges with their ground state (10 atoms, 81 k-points, 324-point k-mesh for the density and further k-points of its own for the field's response): 39 s on 16 vCPUs (AMD EPYC).", "Together these used 1.7 vCPU-hours."]}}